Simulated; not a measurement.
{"formula": "Sr5RhAg", "space_group": "P2_1/m", "property": "orbital make-up of the electronic states", "method": {"name": "r²SCAN, with Löwdin's projections of the states", "program": "our DFT code", "known_error": "In our tests on 61 crystals, our DFT code and VASP agreed within 0.05 eV on a centre and 1 point on a share nine times in ten, but another choice of orbitals often changes a share by 10 to 60% of itself, and typically moves a centre by 0.1 eV, or by 0.3 for an early metal's d and 0.7 for a metal's p."}, "notes": ["Our DFT code projects the states on free atoms' orbitals, made orthogonal by Löwdin's method, and our own script averages over energy, so counts and shares are approximate.", "A shell's centre is the mean energy of the middle 80% of its filled states, over all its element's atoms, and its marks are the means around their 10% and 90% points. Its count includes its share of the bonds, so a formally empty shell has one too.", "Energies are from the Fermi level, and states are counted down to −12 eV. A shell may have gaps between its marks, so its centre is a mean and needn't be a level. Weight in a distant band can pull a mark far out, and the centre too.", "Densities of states are of both spins, and are converged to about 5%, except beside narrow peaks and in dips. Those at the Fermi level are averaged over about 0.1 eV, so beside a steep edge they take in its tail.", "The rest of the states lies in shells that aren't named, such as most elements' outer s, or in no orbital, as between the atoms. Most metals' empty p shells aren't projected on, so their neighbours' counts and shares take in part of that weight.", "The empty d shell of Sr is projected on for the shares, and not for the counts.", "The d shell of Sr is wide enough to take in part of the neighbours' states, so its weight at the Fermi level can be too high."], "structure": {"cell": {"a": 8.671, "b": 4.581, "c": 13.932, "beta": 92.38}, "sites": [["Sr", "2e", 0.065, 0.25, 0.1581], ["Sr", "2e", 0.3468, 0.25, 0.786], ["Sr", "2e", 0.3595, 0.25, 0.3607], ["Sr", "2e", 0.6633, 0.25, 0.976], ["Sr", "2e", 0.8495, 0.25, 0.429], ["Rh", "2e", 0.4458, 0.25, 0.152], ["Ag", "2e", 0.9422, 0.25, 0.6669]], "relaxed_in": "r²SCAN", "starting_structure": "a calculated one from the Alexandria database"}, "values": {"filled_shells": {"Rh 4d": {"electrons_per_atom": 9.1, "centre_eV": -1.5, "lower_mark_eV": -1.8, "upper_mark_eV": -1.2}, "Ag 4d": {"electrons_per_atom": 9.9, "centre_eV": -5.0, "lower_mark_eV": -5.1, "upper_mark_eV": -4.9}}, "states_at_the_fermi_level_per_eV_per_atom": 0.53, "mean_states_per_eV_per_atom_in_ranges_from_the_fermi_level": {"−1.5 to 0 eV": 0.97, "−0.3 to 0 eV": 0.63, "0 to 0.3 eV": 0.68, "0 to 1.5 eV": 0.9}, "shares_at_the_fermi_level_percent": {"Sr 4d": 67, "Rh 4d": 5, "the rest": 28}, "states_at_the_fermi_level_per_eV_per_atom_of_its_element": {"Sr 4d": 0.5, "Rh 4d": 0.19, "Ag 4d": 0.018}}, "ground_state": {"method": "r²SCAN", "program": "our DFT code", "energy_above_hull_meV_per_atom": 68, "magnetic_order": "none"}, "notes_on_the_results": {"notes": ["Within 1.5 eV of the Fermi level the density of states, per eV and atom and averaged over about 0.1 eV, is highest (3.10) at −1.45 eV. It stays above half of that from −1.78 to −1.27 eV, which reaches beyond those 1.5 eV. Within 1.5 eV of the Fermi level it is lowest (0.50) at −0.45 eV.", "The remaining notes are on the crystal's structure and ground state.", "Started from a learned potential's guess instead, DFT relaxes the crystal into another form, with space group P2_1/m and 39.97 Å³ per atom, which is 4 meV per atom lower."]}, "run_times": {"this_property": ["Our DFT code, r²SCAN single point with density of states, 2 runs (14 atoms, 96 k-points, 560-point k-mesh for the density of states): 66 to 67 s each on 16 vCPUs (AMD EPYC).", "Of these, the runs added for the analysis of the shells (methods run: r²SCAN) used 18 vCPU-minutes.", "Of these, the runs added for the analysis of the Fermi level (methods run: r²SCAN) used 18 vCPU-minutes.", "A calculation may also rest on runs that weren't added for it."]}}